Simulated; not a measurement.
{"formula": "Pd8SiAs2", "space_group": "C2/m", "property": "relaxed structure and formation energy", "method": {"name": "r²SCAN", "program": "dft", "known_error": "On alloys and other crystals with few anions or none in our tests, it missed measured formation enthalpies by 0.05 eV per atom and volumes by 1.5% on average. Its competing phases and elements may have used any of our builds. Put on one zero, their energies agreed within 0.13 meV per atom in nine of ten, but about one magnetic run in fifty ended in another state."}, "notes": ["A learned potential took the relaxation's first steps, and DFT finished it. No distortion of lower symmetry was looked for, except any that an order of spins or orbitals brings, so the crystal may be unstable against one.", "The hull is built from a list of measured and predicted phases of these elements, in the same method. Most of those were relaxed by a learned potential and then loosely by DFT, which in a few left the potential's cell as it was.", "In our tests the cohesive energies of 22 transition metals missed by 0.4 eV per atom on average, and a compound carries its elements' errors in proportion.", "The states at the Fermi level are averaged over about 0.1 eV.", "A label such as Pd1 counts that element's sites, in the structure's order.", "Our list of phases has no other structure of this formula, so none was compared."], "structure": {"cell": {"a": 14.4, "b": 4.105, "c": 6.012, "beta": 111.39}, "sites": [["Pd", "4i", 0.0881, 0, 0.441], ["Pd", "4i", 0.1691, 0, 0.9618], ["Pd", "4i", 0.3047, 0, 0.6986], ["Pd", "4i", 0.4698, 0, 0.1916], ["Si", "2a", 0, 0, 0], ["As", "4i", 0.3251, 0, 0.3158]], "relaxed_in": "r²SCAN", "before_relaxation": {"source": "a calculated one from the Alexandria database", "space_group": "C2/m", "cell": {"a": 14.466, "b": 4.132, "c": 6.102, "beta": 111.48}, "sites": [["Pd", "4i", 0.0884, 0, 0.4428], ["Pd", "4i", 0.1691, 0, 0.9603], ["Pd", "4i", 0.3054, 0, 0.7009], ["Pd", "4i", 0.4699, 0, 0.1916], ["Si", "2a", 0, 0, 0], ["As", "4i", 0.3242, 0, 0.3171]]}}, "values": {"formation_energy_eV_per_atom": -0.444, "energy_above_hull_meV_per_atom": 21, "cohesive_energy_eV_per_atom": 4.37, "band_gap_eV": 0.0, "states_at_fermi_level_per_eV_per_atom": 0.35, "unenhanced_sommerfeld_coefficient_mJ_per_K2_per_mol_of_atoms": 0.83, "density_g_per_cm3": 10.33, "volume_Å3_per_atom": 15.04, "magnetic_order": "none", "dimensions_of_bonding": 3, "is_polar": false, "nearest_neighbours_Å": {"Pd–As": 2.42, "Pd–Si": 2.47}, "neighbours": {"Pd1": "1 Si at 2.49 Å, 2 As at 2.57 Å and 7 Pd at 2.74 to 2.93 Å", "Pd2": "3 As (1 at 2.47 and 2 at 2.67 Å), 1 Si at 2.53 Å and 8 Pd at 2.78 to 3.01 Å", "Pd3": "3 As (1 at 2.42 and 2 at 2.76 Å) and 10 Pd at 2.82 to 3.11 Å", "Pd4": "1 As at 2.46 Å, 2 Si at 2.47 Å and 7 Pd at 2.74 to 3.07 Å", "Si": "8 Pd (4 at 2.47, 2 at 2.49 and 2 at 2.53 Å) [distorted cube]", "As": "9 Pd at 2.42 to 2.76 Å"}, "lowest_mixture_of_other_formulas": [{"formula": "Pd3As", "space_group": "I-4", "share_of_atoms": 0.485, "formation_energy_eV_per_atom": -0.368, "structure_is_from": "the Materials Project"}, {"formula": "Pd6SiAs2", "space_group": "P-62m", "share_of_atoms": 0.273, "formation_energy_eV_per_atom": -0.509, "structure_is_by_analogy": true}, {"formula": "Pd3Si", "space_group": "Pnma", "share_of_atoms": 0.242, "formation_energy_eV_per_atom": -0.608, "structure_is_from": "the Materials Project"}], "energy_above_that_mixture_meV_per_atom": 21}, "notes_on_the_results": {"notes": ["Through its 2 As, Pd1 shares edges with 2 Pd, and corners with 12 Pd (Pd–As–Pd 70 to 149°). Through their 3 As, Pd2 and Pd3 each share edges with 4 Pd, and corners with 16 Pd (Pd–As–Pd 65 to 149°). Through its 1 As, Pd4 shares corners with 8 Pd (Pd–As–Pd 66 to 134°). That count leaves out Si.", "The formation energy is relative to fcc Pd (ferromagnetic in r²SCAN, unlike the real metal; the moments lower that metal by about 10 meV per Pd atom), diamond Si and black As (not its usual form).", "The relaxed crystal is itself among the listed phases, one from Alexandria.", "No lower state came from starting with parallel spins."]}, "run_times": {"relaxation_and_ground_state": ["The learned potential PET-MAD, first guess at the structure, which DFT may not use (11 atoms): 12 s on 4 vCPUs (AMD EPYC).", "r²SCAN single point, 2 runs (11 atoms): 16 s (192 k-points, light settings) and 17 s (60 k-points, spin-polarised) on 4 vCPUs (AMD EPYC).", "r²SCAN single point, 3 runs (11 atoms): from 8 s (192 k-points, spin-polarised, light settings) to 14 s (560 k-points) on 16 vCPUs (AMD EPYC), summing to 32 s.", "r²SCAN relaxation, 2 runs (11 atoms): 16 s (243 k-points, 6 steps) and 28 s (560 k-points, 5 steps) on 16 vCPUs (AMD EPYC).", "r²SCAN single point with band energies (11 atoms, 315 k-points, bands at 372 k-points): 18 s on 16 vCPUs (AMD EPYC).", "Together these used 28 vCPU-minutes."]}}